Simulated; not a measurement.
{"formula": "AgZn3Ga12", "space_group": "C2/m", "property": "optical response and colour of a metal", "method": {"name": "r²SCAN", "program": "dft", "known_error": "In our tests on 21 metals, its reflectance near 633 nm missed the measured one by 4 percentage points in the median, but by 19 to 28 in copper, TiN and AuAl₂, and in an earlier test by 38 in VN."}, "notes": ["The spectrum is that of independent particles, without local fields or spin–orbit coupling. The free electrons' damping isn't calculated, but taken as 0.1 eV. The transitions between bands are smeared by 0.1 eV, and their lifetimes, which would smooth peaks and dips, are left out.", "A reflectance is a flat surface's at normal incidence, and the colour is that of its mirror reflection in daylight. They and ε are means over polarisations. The film is free-standing and has that mean ε, and the sunlight is AM1.5G. The sphere is far smaller than the wavelength, and a value for a range is a mean over photon energy.", "The lowest plasmon is taken as the first energy at which ε₁ rises through zero with an ε₂ under 2, or under 5 if that zero is sharp. The strongest peak of energy loss can lie far higher. Over 8 eV ε₁ often grazes zero, so the plasmon can be many eV wide, and another zero could have counted. Its energy hasn't been tested against measurement."], "caution": "The crystal's structure or ground state is in some doubt; see the notes after the results.", "structure": {"cell": {"a": 5.342, "b": 7.583, "c": 14.114, "beta": 100.87}, "sites": [["Ag", "2a", 0, 0, 0], ["Zn", "2d", 0, 0.5, 0.5], ["Zn", "4i", 0.6164, 0, 0.728], ["Ga", "2b", 0, 0.5, 0], ["Ga", "2c", 0, 0, 0.5], ["Ga", "4i", -0.1244, 0, 0.2576], ["Ga", "8j", 0.3102, 0.2499, 0.6186], ["Ga", "8j", 0.1864, 0.2609, 0.8759]], "relaxed_in": "r²SCAN", "starting_structure": "a calculated one from the Alexandria database"}, "values": {"unscreened_plasma_energy_of_free_electrons_eV": 8.28, "least_unscreened_plasma_energy_over_polarisations_eV": 7.85, "polarisation_of_plasmon_and_onset": "none, as they are those of the mean ε", "lowest_plasmon_eV": 13.48, "interband_onset_eV": null, "reflectance_percent": {"450 nm": 87, "550 nm": 85, "633 nm": 87, "650 nm": 87}, "permittivity_at_633_nm": {"ε1": -42, "ε2": 23}, "interband_ε2": {"0.5 eV": 225, "0.75 eV": 114, "1 eV": 68, "1.25 eV": 45, "1.5 eV": 33, "2 eV": 21, "3 eV": 7.7, "5 eV": 1.8}, "plasmonic_quality_−ε1/ε2_at_633_nm": 1.8, "colour_CIELAB": {"L*": 94, "a*": 1, "b*": -1, "C*": 1}, "sunlight_absorbed_by_an_opaque_piece_percent": 11, "daylight_through_a_10_nm_film_percent": 11, "width_of_hyperbolic_range_eV": 0.0, "absorption_of_a_small_sphere_in_water_um2_per_um3": {"400 to 700 nm": 4.2, "700 to 1350 nm": 0.95}, "mean_interband_ε2_from_800_to_2500_nm": 84}, "ground_state": {"method": "r²SCAN", "program": "dft", "energy_above_hull_meV_per_atom": 133, "magnetic_order": "none"}, "notes_on_the_results": {"notes": ["The free electrons' plasma energy is 8.28 eV (8.6 at 3° from a, 8.4 along b and 7.9 nearly perpendicular to the ab plane). With the transitions between bands, the lowest plasmon lies at 13.48 eV, where the mean ε₁ rises through zero and ε₂, with the free electrons' part, is 0.28.", "The mean ε₂ of the transitions between bands is already over 1 at 0.3 eV, the lowest energy that is looked at, so no onset is given. A clear window, in which it stays under 1 just above the plasmon, is looked for only where the plasmon lies under 5 eV.", "At 633 nm, depending on the polarisation, the reflectance runs from 84 to 89%, a contrast of 5 points.", "The absorption of a small sphere of it in water has no strong, clear peak between 0.5 and 5 eV, but rises to 51 μm² per μm³ by 5 eV. The sphere's plasmon needs ε₁ near −3.5 and a small ε₂.", "The remaining notes are on the crystal's structure and ground state.", "The crystal's relaxation moved far from the starting structure."]}, "run_times": {"this_property": ["r²SCAN single point with independent-particle optics (16 atoms, 256 k-points, 128-point k-mesh for the optics, 193 bands, k·p interpolation between the k-points): 2.2 min on 16 vCPUs (Intel Xeon)."]}}